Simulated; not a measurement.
{"formula": "AgScW2O8", "space_group": "C2/c", "property": "relaxed structure and formation energy", "method": {"name": "r²SCAN", "program": "dft", "known_error": "On oxides and halides in our tests, it missed measured formation enthalpies by 0.07 eV per atom and volumes by 1% on average. Its competing phases and elements may have used any of our builds. Put on one zero, their energies agreed within 0.13 meV per atom in nine of ten, but about one magnetic run in fifty ended in another state."}, "notes": ["A learned potential took the relaxation's first steps, and DFT finished it. No distortion of lower symmetry was looked for, except any that an order of spins or orbitals brings, so the crystal may be unstable against one.", "The values with spin–orbit coupling rest on a further run, with no atom moved. All the others leave it out.", "The hull is built from a list of measured and predicted phases of these elements, in the same method. Most of those were relaxed by a learned potential and then loosely by DFT, which in a few left the potential's cell as it was.", "In our tests the cohesive energies of 22 transition metals missed by 0.4 eV per atom on average, and a compound carries its elements' errors in proportion.", "A label such as O1 counts that element's sites, in the structure's order.", "The formation energy is relative to fcc Ag, hcp Sc (ferromagnetic in r²SCAN, unlike the real metal; the moments lower that metal by about 40 meV per Sc atom), bcc W and O₂ molecules.", "Our list of phases has no other structure of this formula, so none was compared.", "r²SCAN puts Cu's and Ag's filled d levels too high, so such a compound's gap is typically 0.8 to 1.5 eV too narrow, and can close."], "structure": {"cell": {"a": 9.889, "b": 11.851, "c": 5.044, "beta": 90.28}, "sites": [["Ag", "4e", 0, 0.1498, 0.25], ["Sc", "4e", 0, 0.6675, 0.25], ["W", "8f", 0.246, 0.4111, 0.2594], ["O", "8f", 0.1197, 0.3279, 0.0941], ["O", "8f", 0.135, 0.1932, 0.638], ["O", "8f", 0.138, 0.4387, 0.5722], ["O", "8f", 0.1575, 0.0398, 0.0387]], "relaxed_in": "r²SCAN", "before_relaxation": {"source": "a guess, made by putting other elements into another crystal's structure, and relaxing or resizing it with learned potentials", "space_group": "C2/c", "cell": {"a": 9.903, "b": 11.839, "c": 5.048, "beta": 90.31}, "sites": [["Ag", "4e", 0, 0.1464, 0.25], ["Sc", "4e", 0, 0.6678, 0.25], ["W", "8f", 0.2456, 0.4112, 0.2604], ["O", "8f", 0.1196, 0.328, 0.0944], ["O", "8f", 0.1359, 0.1935, 0.6385], ["O", "8f", 0.1378, 0.439, 0.5723], ["O", "8f", 0.1581, 0.0395, 0.0386]]}}, "values": {"formation_energy_eV_per_atom": -2.411, "energy_above_hull_meV_per_atom": 0, "cohesive_energy_eV_per_atom": 6.21, "band_gap_eV": 2.23, "gap_is_direct": false, "least_direct_gap_eV": 2.39, "density_g_per_cm3": 7.29, "volume_Å3_per_atom": 12.31, "magnetic_order": "none", "formation_energy_with_spin_orbit_eV_per_atom": -2.401, "band_gap_with_spin_orbit_eV": 2.18, "least_direct_gap_with_spin_orbit_eV": 2.33, "dimensions_of_bonding": 3, "is_polar": false, "nearest_neighbours_Å": {"W–O": 1.78, "Sc–O": 2.07, "Ag–O": 2.3}, "neighbours": {"Ag": "6 O (2 at 2.30, 2 at 2.42 and 2 at 2.55 Å) [AgO₆ octahedron, uneven bonds, angles 68 to 111°]", "Sc": "6 O (2 at 2.07, 2 at 2.10 and 2 at 2.20 Å) [ScO₆ octahedron, angles 81 to 105°]", "W": "6 O at 1.78 to 2.28 Å [WO₆ octahedron, uneven bonds, angles 70 to 104°]", "O1 and O2": "1 W at 1.78 to 1.79 Å, 1 Sc at 2.10 to 2.20 Å and 1 Ag at 2.42 to 2.55 Å", "O3": "2 W at 1.94 and 2.28 Å and 1 Sc at 2.07 Å", "O4": "2 W at 1.88 and 2.06 Å (113° apart) and 1 Ag at 2.30 Å"}, "shortest_distances_of_other_pairs_Å": {"W–W": 3.29, "Ag–Sc": 3.32, "Ag–W": 3.59, "Sc–W": 3.6}, "lowest_mixture_of_other_formulas": [{"formula": "Ag2W2O7", "space_group": "P-1", "share_of_atoms": 0.458, "formation_energy_eV_per_atom": -1.746, "structure_is_from": "the Materials Project"}, {"formula": "Sc2W3O12", "space_group": "Pbcn", "share_of_atoms": 0.354, "formation_energy_eV_per_atom": -2.795, "structure_is_from": "the Materials Project"}, {"formula": "Sc2WO6", "space_group": "P321", "share_of_atoms": 0.188, "formation_energy_eV_per_atom": -3.208, "structure_is_by_analogy": true}], "energy_above_that_mixture_meV_per_atom": -19}, "notes_on_the_results": {"notes": ["Through its 6 O, Ag shares edges with 2 Sc, and corners with 8 W. Through its 6 O, Sc shares edges with 2 Ag, and corners with 8 W. Through its 6 O, W shares edges with 2 W, and corners with 4 Ag and 4 Sc.", "The relaxed crystal is itself among the listed phases, one built by analogy with a form of LiScW₂O₈.", "No moments survive from a start with parallel spins.", "The band gap is indirect, from a point near k = (0.69, 0, −0.5) to a point near k = (0.84, 0, 0.1). The least direct gap lies at a point near k = (0.81, 0, 0.18). Here k is in the reciprocal axes of the conventional cell."]}, "run_times": {"relaxation_and_ground_state": ["The learned potential PET-MAD, first guess at the structure, which DFT may not use (24 atoms): 11 s on 4 vCPUs (AMD EPYC).", "r²SCAN single point, 2 runs (24 atoms): 26 s (30 k-points, spin-polarised) and 27 s (24 k-points) on 4 vCPUs (AMD EPYC).", "r²SCAN single point (24 atoms, 128 k-points): 10 s on 16 vCPUs (AMD EPYC).", "r²SCAN relaxation (24 atoms, 30 k-points, 6 steps): 11 s on 16 vCPUs (AMD EPYC).", "r²SCAN single point with band energies, 2 runs (24 atoms, 30 k-points): 9 s (bands at 26 k-points) and 17 s (bands at 79 k-points) on 16 vCPUs (AMD EPYC).", "r²SCAN single point with band energies, 2 runs (24 atoms, 30 k-points): 19 s (bands at 10 k-points) and 20 s (bands at 20 k-points) on 4 vCPUs (AMD EPYC).", "r²SCAN+SOC single point with band energies (24 atoms, 24 k-points, bands at 14 k-points): 15 s on 16 vCPUs (AMD EPYC).", "Together these used 23 vCPU-minutes."]}}